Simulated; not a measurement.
{"film": "amorphous InGaZnO₄ of low density (5.24 g/cm³)", "defect": "an oxygen vacancy", "method": "Plane-wave PAW DFT in VASP 6.6.1, with the potentials In_d, Ga_d_GW, Zn, O and H, at 450 eV, in a periodic amorphous cell of about 72 metal atoms, made self-consistent at the one k-point (¼, ¼, ¼). Each run begins with a rough one in PBEsol, which in a charged cell gives a BRMIX warning, as it starts from neutral atoms. Every run is a single point at a structure that r²SCAN relaxed in our DFT code, in a cell that a learned potential had quenched. A defect's structure is a minimum from a search about one site. It needn't be the lowest there, nor its charge the stable one. The cell has one defect for about 100 O, and a uniform background cancels any charge. Its O are matched to the perfect film's by the least movement, which also names any vacant site, and a distance from the defect is from the nearest of that site and its H. r²SCAN and LAK are meta-GGAs, and HSE06 is a screened hybrid. A hyperfine coupling, as ESR or ENDOR sees it, is between the cell's one unpaired electron and a nucleus, with the atoms at rest, scalar relativity and no spin–orbit coupling. It has an isotropic (Fermi contact) part and a dipolar one, and its principal values include both. The core's polarisation is included for O, and left out for the metals. The nuclear g-factors are 5.586 for ¹H, −0.758 for ¹⁷O, 1.231 for ¹¹⁵In, 1.344 for ⁶⁹Ga and 0.350 for ⁶⁷Zn, from PySCF's table. An atom's spin is that within its own sphere, so the atoms' spins add up to less than one, and H's small sphere holds only about 37% of a neutral H atom's. The spread is the share of the atoms over which the spin lies, by the participation ratio of their spins' sizes. The pattern's standard deviation is that in field of all the ESR lines together, resolved splittings included, from the couplings of all the cell's In, Ga and H, taken as those isotopes, over all directions, at a g of 2 and in a much greater field. It isn't one line's width, and where one nucleus gives most of it, ESR may see separate lines. In, Ga and Zn count as bonded to O within 2.65, 2.35 and 2.5 Å, and to H within 2.45, 2.2 and 2.25, and H to O within 1.3.", "film's_making": "The film is modelled by 8 cubic, periodic and stoichiometric cells of 168 atoms, with no surface and no hydrogen of their own. A learned potential cooled each from a melt, at 10 K/ps from 1,900 to 700 K, in a swollen box that it then released, which left it less dense, with wider voids. r²SCAN relaxed the cells to zero pressure, though a cube keeps a shear stress of about 1 GPa, and aged them: it put a vacancy (neutral, and +2) or a proton at each O, or a hydride beside each metal atom, relaxed, undid that and relaxed again, and kept any form that was over 0.04 eV lower with no O–O or metal–metal bond. A wider search can still find lower ones. A sputtered or ALD film isn't made so, and its structure may differ.", "known_errors": "Such a form is almost never the stable one, and many sites have none. Of about 2,100, 99% lay over the mean of the two neighbouring charges in HSE06, and a neutral H atom by 1.7 to 3.2 eV. In eight small radicals in r²SCAN, each element's largest principal values were on average within 3% of those of PySCF with all electrons. In another, whose spin lies in a p orbital of O, r²SCAN's isotropic part there was 50% too large, and HSE06's 4%. At a Zn with spin in its d shell, the core's term that is left out can exceed the isotropic coupling. In six defects' cells in r²SCAN, four k-points moved the largest isotropic coupling by at most 3%, though in three the gap closed, so a larger cell, which wasn't tried, might not hold the electron so. LAK's and HSE06's values are at r²SCAN's structure, and would differ at their own. No second code has repeated a film.", "lab_check": "Against the largest principal values at ten nuclei, of interstitial Zn in ZnSe, H in CaF₂, muonium in MgO and the radicals ZnH, GaO and InO, HSE06's median miss was 5%, with eight within 30%, which passes our bars of 15% and three quarters. r²SCAN's was 5%, and LAK's 6%. But the only Ga and In among them, in GaO and InO, were 46 and 68% too small in HSE06, 30 and 44% in r²SCAN, and 10 and 12% in LAK. We found no measured coupling of a vacancy, or in a film.", "series": "Hyperfine couplings: oxygen vacancies in amorphous InGaZnO₄ of low density (5.24 g/cm³)", "cell": {"name": "cell 1, site 110", "atoms_with_no_defect": "In24 Ga24 Zn24 O96", "side_Å": 13.43, "film's_density_g/cm³": 5.24}, "charge": "+1", "metals_about_the_vacant_site_in_the_perfect_film": "InGaZn", "atoms_within_4_Å_of_the_defect_or_described_below,_by_their_numbers_in_this_cell,_xyz_in_Å": "the vacant site: 0.00 0.00 0.00; Ga 29: 0.85 -0.94 0.77; O 126: 1.73 0.70 0.65; Zn 63: -1.10 -1.12 -1.23; In 14: 0.19 2.19 0.90; O 120: -1.29 2.09 -0.53; O 138: 0.29 -1.49 2.41; O 143: -2.87 -0.76 -0.47; Zn 71: -2.79 1.18 0.23; O 149: 2.09 -2.25 0.35; O 107: 0.06 1.38 2.79; O 142: 0.11 -2.55 -1.83; O 72: -2.68 0.67 2.06; O 147: -1.50 -0.64 -3.07; In 16: -1.20 -0.37 3.34; In 2: 3.39 1.53 -0.38; Ga 34: 1.72 -3.17 -1.19; O 100: 1.20 3.73 0.11; Zn 55: 1.27 -2.43 3.72", "electrons": "one more than O²⁻, OH⁻, H⁻ and H₂ need", "spin's_spread": {"r²SCAN": 0.043, "LAK": 0.043, "HSE06": 0.038}, "atom_with_the_most_spin_in_its_sphere": {"r²SCAN": "Ga 29", "LAK": "Ga 29", "HSE06": "Ga 29"}, "nuclei,_which_are_any_H_and_the_atoms_with_the_most_spin_or_contact_density": [{"nucleus": "⁶⁹Ga of atom 29", "neighbours": "O at 1.82, 1.85 and 1.87 Å; nearest metal Zn at 2.81 Å", "from_the_defect_Å": 1.49, "in_the_perfect_film": "O at 1.81, 1.82, 1.86 and 1.89 Å; nearest metal In at 2.90 Å", "moved_from_there_Å": 0.45, "spin_in_s,_p_and_d": {"r²SCAN": "0.079 0.096 0.011", "LAK": "0.081 0.096 0.010", "HSE06": "0.085 0.103 0.013"}, "isotropic_coupling_MHz": {"r²SCAN": 1505, "LAK": 1552, "HSE06": 1586}, "principal_values_MHz": {"r²SCAN": [1440, 1443, 1633], "LAK": [1483, 1484, 1688], "HSE06": [1517, 1519, 1723]}}, {"nucleus": "⁶⁷Zn of atom 63", "neighbours": "O at 1.94, 1.96 and 1.97 Å; nearest metal Ga at 2.81 Å", "from_the_defect_Å": 2.0, "in_the_perfect_film": "O at 1.90, 1.92, 2.03 and 2.05 Å; nearest metal In at 3.13 Å", "moved_from_there_Å": 0.17, "spin_in_s,_p_and_d": {"r²SCAN": "0.027 0.033 0.024", "LAK": "0.026 0.034 0.023", "HSE06": "0.031 0.036 0.021"}, "isotropic_coupling_MHz": {"r²SCAN": 121, "LAK": 111, "HSE06": 130}, "principal_values_MHz": {"r²SCAN": [110, 119, 136], "LAK": [100, 108, 127], "HSE06": [118, 126, 145]}}, {"nucleus": "¹⁷O of atom 142", "neighbours_(and_how_many_O_each_metal_has)": "Ga at 1.83 Å (4 O), Zn at 1.97 Å (3 O), In at 2.13 Å (5 O)", "from_the_defect_Å": 3.14, "in_the_perfect_film": "Ga at 1.83 Å (4 O), Zn at 2.03 Å (4 O), In at 2.10 Å (5 O)", "moved_from_there_Å": 0.06, "spin_in_s,_p_and_d": {"r²SCAN": "0.007 0.066 0.000", "LAK": "0.007 0.067 0.000", "HSE06": "0.007 0.061 0.000"}, "isotropic_coupling_MHz": {"r²SCAN": -59.2, "LAK": -62.4, "HSE06": -57.5}, "principal_values_MHz": {"r²SCAN": [-46.3, -46.5, -84.8], "LAK": [-50.0, -50.8, -86.5], "HSE06": [-45.1, -45.4, -82.2]}}, {"nucleus": "¹⁷O of atom 126", "neighbours_(and_how_many_O_each_metal_has)": "Ga at 1.87 Å (3 O), In at 2.12 Å (4 O), In at 2.16 Å (4 O)", "from_the_defect_Å": 1.98, "in_the_perfect_film": "Ga at 1.89 Å (4 O), In at 2.22 Å (5 O), In at 2.40 Å (6 O)", "moved_from_there_Å": 1.1, "spin_in_s,_p_and_d": {"r²SCAN": "0.006 0.060 0.000", "LAK": "0.006 0.064 0.000", "HSE06": "0.007 0.059 0.000"}, "isotropic_coupling_MHz": {"r²SCAN": -54.1, "LAK": -56.4, "HSE06": -54.5}, "principal_values_MHz": {"r²SCAN": [-41.9, -42.3, -78.3], "LAK": [-44.5, -44.7, -80.0], "HSE06": [-42.0, -42.8, -78.8]}}, {"nucleus": "⁶⁷Zn of atom 55", "neighbours": "O at 1.89, 1.90, 1.98 and 2.25 Å; nearest metal Ga at 2.70 Å", "from_the_defect_Å": 4.62, "in_the_perfect_film": "O at 1.86, 1.87, 1.96 and 2.39 Å; nearest metal Ga at 2.71 Å", "moved_from_there_Å": 0.2, "spin_in_s,_p_and_d": {"r²SCAN": "0.005 0.005 0.002", "LAK": "0.005 0.005 0.002", "HSE06": "0.005 0.004 0.001"}, "isotropic_coupling_MHz": {"r²SCAN": 23.5, "LAK": 22.3, "HSE06": 20.9}, "principal_values_MHz": {"r²SCAN": [22.3, 22.9, 25.5], "LAK": [21.0, 21.6, 24.2], "HSE06": [19.9, 20.2, 22.7]}}, {"nucleus": "¹¹⁵In of atom 2", "neighbours": "O at 2.06, 2.06, 2.08 and 2.12 Å; nearest metal Zn at 3.17 Å", "from_the_defect_Å": 3.74, "in_the_perfect_film": "O at 2.10, 2.12, 2.12, 2.22 and 2.25 Å; nearest metal Zn at 3.04 Å", "moved_from_there_Å": 0.21, "spin_in_s,_p_and_d": {"r²SCAN": "0.003 0.002 0.001", "LAK": "0.003 0.002 0.001", "HSE06": "0.003 0.002 0.001"}, "isotropic_coupling_MHz": {"r²SCAN": 96, "LAK": 76, "HSE06": 83}, "principal_values_MHz": {"r²SCAN": [93, 94, 102], "LAK": [73, 73, 82], "HSE06": [80, 80, 89]}}], "ESR_pattern's_standard_deviation_mT": {"whole": {"r²SCAN": 62.0, "LAK": 63.2, "HSE06": 64.7}, "without_the_nucleus_that_adds_most": {"r²SCAN": 14.6, "LAK": 11.7, "HSE06": 12.4}}, "run_times": ["r²SCAN single point with spin, and hyperfine couplings, in VASP (167 atoms): 1,769 s on 16 vCPUs (AMD EPYC).", "LAK single point with spin, and hyperfine couplings, in VASP (167 atoms): 2,007 s on 16 vCPUs (Intel Xeon).", "HSE06 single point with spin, and hyperfine couplings, in VASP (167 atoms): 3,911 s on 32 vCPUs (AMD EPYC)."]}